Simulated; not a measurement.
{"material": "amorphous Ge₂₈As₂₆Sb₁₅Se₃₁", "nominal_atomic_percent": {"As": 26.0, "Ge": 28.0, "Sb": 15.0, "Se": 31.0}, "how_its_cells_were_made": "A learned potential (a NEP) cooled 6 melts of about 100 atoms (starting temperature 1200 K) at 0.7 K/ps, under 0.3 GPa, and another, PET-MAD, annealed them. VASP, in r²SCAN+rVV10 without spin, then relaxed each glass's atoms and volume at 0 K. The melts were cooled under a load, which was chosen to bring six trial glasses near their measured densities. So fast a quench leaves more disorder than a real glass has, and the composition may really crystallise or unmix.", "cell": "Number 6 of 6. One cell's values scatter about the glass's.", "atoms_in_the_cell": {"As": 27, "Ge": 29, "Sb": 15, "Se": 32}, "structure": {"method": "A learned potential's quench, last relaxed in r²SCAN+rVV10 by our DFT code.", "cubic_cell_side_angstrom": 13.996, "positions_angstrom": {"As": [[12.45, 9.96, 3.16], [4.43, 8.35, 5.81], [5.05, 11.05, 3.02], [9.62, 8.46, 3.89], [4.02, 6.7, 9.42], [3.26, 10.21, 11.43], [6.88, 11.17, 11.96], [10.51, 7.08, 7.56], [7.1, 13.9, 9.12], [8.31, 6.75, 8.68], [13.94, 2.25, 0.41], [1.55, 5.97, 6.26], [7.34, 8.53, 4.86], [5.33, 13.6, 2.93], [6.77, 8.7, 11.95], [7.11, 0.82, 11.44], [12.82, 0.48, 10.84], [3.99, 11.48, 7.84], [12.32, 6.32, 1.45], [0.83, 8.91, 8.43], [10.1, 9.55, 7.18], [12.59, 9.97, 0.72], [8.72, 8.39, 1.57], [3.19, 10.16, 4.61], [4.64, 12.2, 11.79], [13.36, 9.49, 6.57], [11.72, 12.28, 0.41]], "Ge": [[12.26, 2.12, 12.63], [12.53, 2.99, 2.3], [0.3, 7.75, 5.04], [10.87, 8.13, 0.42], [9.36, 0.07, 12.02], [13.17, 12.6, 12.39], [2.32, 9.87, 13.95], [7.66, 11.56, 9.64], [4.74, 13.12, 9.48], [6.0, 0.25, 5.33], [2.77, 7.64, 7.53], [7.47, 11.37, 0.7], [7.75, 8.75, 7.3], [0.61, 11.77, 6.19], [1.98, 6.33, 10.79], [8.9, 2.45, 7.3], [2.53, 1.16, 7.34], [10.13, 1.14, 4.91], [6.7, 5.05, 13.69], [6.05, 10.2, 8.36], [4.98, 8.85, 10.19], [8.86, 8.37, 10.59], [10.48, 10.87, 4.44], [3.71, 4.35, 13.36], [5.62, 2.52, 7.78], [12.54, 6.3, 3.98], [7.09, 11.0, 4.42], [7.73, 3.17, 10.69], [6.8, 2.51, 4.56]], "Sb": [[1.36, 11.24, 9.79], [13.57, 6.93, 9.8], [2.83, 12.72, 0.52], [3.69, 6.46, 3.97], [7.54, 5.97, 2.09], [3.52, 13.2, 5.81], [5.55, 8.07, 2.41], [13.3, 5.19, 7.53], [0.26, 4.84, 13.56], [1.87, 8.45, 2.95], [10.13, 10.54, 9.66], [3.68, 1.64, 1.89], [0.43, 13.6, 1.88], [10.06, 5.84, 5.09], [13.97, 1.56, 6.62]], "Se": [[3.47, 3.29, 6.86], [3.05, 0.79, 9.65], [2.55, 4.39, 1.4], [10.73, 4.5, 1.71], [10.9, 3.28, 6.07], [5.68, 3.92, 9.81], [6.65, 13.73, 0.93], [7.51, 12.56, 6.2], [2.12, 3.91, 11.58], [4.85, 6.33, 12.88], [8.66, 2.17, 3.19], [8.53, 4.79, 12.26], [12.86, 13.24, 7.16], [8.79, 11.93, 2.94], [9.62, 11.81, 13.11], [10.72, 7.57, 12.09], [7.09, 4.11, 6.33], [10.18, 1.53, 13.65], [13.35, 10.49, 11.33], [11.89, 0.91, 3.19], [5.58, 2.9, 13.61], [10.63, 0.04, 10.02], [1.71, 1.15, 3.59], [12.22, 4.36, 11.83], [5.04, 3.48, 3.34], [13.87, 3.0, 8.82], [4.7, 9.41, 0.24], [1.49, 7.48, 12.77], [1.42, 13.49, 12.47], [9.63, 3.59, 9.34], [13.86, 4.28, 3.84], [0.31, 11.5, 3.63]]}}, "density": {"method": "The volume that VASP's r²SCAN+rVV10 gave after the learned potential's quench.", "known_error": "It was about 4% under the measured density in 32 chalcogenide glasses and films.", "g_per_cm3": 5.14}, "thermal_conductivity": {"method": "Calculated by the harmonic theory of Allen and Feldman, in r²SCAN+rVV10 without spin, by our plane-wave PAW DFT code. That relaxed the cell's atoms again at its volume, to 0.003 eV/Å, and found its force constants by perturbation theory, at 300 eV and Γ. They were interpolated to 4×4×4 wavevectors, with the long-ranged forces of the Born charges. A mode's diffusivity sums its couplings to the others by the heat flux, and we gave that sum's delta function a Gaussian's standard deviation of 0.41 meV, which is four spacings of the lower half of the modes. The modes have Bose–Einstein statistics, and the structure is frozen at every temperature. Anharmonicity, the long free paths of sound waves, any electrons' heat and a film's interfaces are left out.", "known_error": "It usually reads low, and it failed its check on changes. For about 35 chalcogenide glasses and films at room temperature, it gave a median of about 0.75 of the measured value, and 0.6 to 1.15 for eight in ten. Most bulk selenides read about 0.7, as did Ge₂Sb₂Te₅, the best-measured film, while one laboratory's films and two Te-rich glasses mostly read high. It followed the changes among bulk Ge–Ga–Se glasses, but among like tellurides it did worse than assuming none. Other temperatures are unchecked, and many such glasses soften or crystallise below 600 K.", "at_300_k_w_per_m_k": 0.193, "along_x_y_and_z_at_300_k_w_per_m_k": [0.185, 0.197, 0.197], "by_temperature_w_per_m_k": {"100 K": 0.174, "150 K": 0.185, "200 K": 0.189, "250 K": 0.192, "300 K": 0.193, "400 K": 0.194, "500 K": 0.195, "600 K": 0.195}}, "dielectric_response": {"method": "Perturbation theory in r²SCAN+rVV10 by our DFT code, on one shifted k-point, with the ions' part from the harmonic modes at Γ. One soft mode can dominate that part in a cell.", "known_error": "These weren't checked against measurements, and defect levels in a quenched cell's gap can inflate them. In 99 chalcogenide cells the electronic constant was a median 6% above that of a method in VASP, and the static one 9%. In this cell, the program warned that the k-points may be too few for this response.", "electronic_dielectric_constant": 16.1, "static_dielectric_constant": 28.4, "mean_born_charges_e": {"As": -0.52, "Ge": 1.82, "Sb": 1.87, "Se": -2.09}}, "run_times": ["r²SCAN+rVV10 relaxation, perturbation theory with a field and Allen–Feldman sums in our DFT code (103 atoms): 1,161 s on 16 vCPUs (AMD EPYC)."]}